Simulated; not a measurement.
{"formula": "Ag3TeSe3Cl", "space_group": "R3m", "property": "Bader charges", "method": {"name": "r²SCAN+rVV10, with Bader's analysis of the density", "program": "our DFT code", "known_error": "In our tests on over 100 crystals, our DFT code's and VASP's mean charges of an element differed by 0.01 e in the median, and by about 0.3 e at most, in perchlorates, where our DFT code's match a calculation with all the electrons."}, "notes": ["A Bader charge is not an oxidation state: in a salt it's usually smaller, and in an alloy it also counts how the atoms share the space.", "Our own script averages the atoms' charges, and gives any maximum of the density on a bond between two like atoms of a non-metal or metalloid to those atoms.", "The values leave out spin–orbit coupling.", "The remaining notes are on the crystal's structure and ground state.", "r²SCAN+rVV10 puts Cu's and Ag's filled d levels too high, so such a compound's gap is typically 0.6 to 1.1 eV too narrow, and can close."], "values": {"mean_charges_e": {"Ag": 0.38, "Te": 0.78, "Se": -0.42, "Cl": -0.65}, "mean_basin_volumes_Å3": {"Ag": 22.7, "Te": 33.6, "Se": 29.1, "Cl": 30.2}}, "structure": {"cell": {"a": 8.051, "c": 11.714}, "sites": [["Ag", "9b", 0.1419, 0.8581, 0], ["Te", "3a", 0, 0, 0.6672], ["Se", "9b", 0.1572, 0.8428, 0.7752], ["Cl", "3a", 0, 0, 0.3222]], "relaxed_in": "r²SCAN+rVV10", "starting_structure": "a calculated one, made by putting other elements into a structure from the Materials Project or the Crystallography Open Database and relaxing it with the learned potential PET-OMat"}, "ground_state": {"method": "r²SCAN+rVV10", "program": "our DFT code", "energy_above_hull_meV_per_atom": 32, "magnetic_order": "none"}, "run_times": {"this_property": ["Our DFT code, r²SCAN+rVV10 single point with Bader charges (8 atoms, 196 k-points): 15 s on 4 vCPUs (AMD EPYC)."]}}